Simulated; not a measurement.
{"formula": "Ba3MgIn", "space_group": "Cmcm", "property": "electric field gradients and quadrupole couplings", "method": {"name": "r²SCAN", "program": "dft", "known_error": "In our tests on 74 crystals, 83 quadrupole couplings of various elements lay typically 10% from the measured ones, and within 25% four times in five, though small ones can be far off."}, "notes": ["The gradients are for atoms at rest. Vzz is the tensor's principal value of largest size. A coupling is the size of eQVzz/h, for the isotope's tabulated quadrupole moment Q (Stone, IAEA, INDC(NDS)-0833, 2021). A site's number counts its element's sites in the structure's order.", "Spin–orbit coupling is left out, which can move the gradients at and beside In. In our tests it moved some heavy elements' by next to nothing, and Bi's in Bi₂Se₃ by over half."], "caution": "Some of these results are doubtful; see the notes after them.", "values": {"sites": {"Ba1": {"Vzz_1e21_V_per_m2": -3.23, "asymmetry": 0.04, "isotope": "137Ba", "quadrupole_coupling_size_MHz": 18.4, "highest_NQR_line_MHz": 9.22}, "Ba2": {"Vzz_1e21_V_per_m2": 2.91, "asymmetry": 0.03, "isotope": "137Ba", "quadrupole_coupling_size_MHz": 16.6, "highest_NQR_line_MHz": 8.29}, "Ba3": {"Vzz_1e21_V_per_m2": 2.41, "asymmetry": 0.97, "isotope": "137Ba", "quadrupole_coupling_size_MHz": 13.7, "highest_NQR_line_MHz": 7.86}, "Mg": {"Vzz_1e21_V_per_m2": -0.16, "asymmetry": 0.31, "isotope": "25Mg", "quadrupole_coupling_size_MHz": 0.786, "highest_NQR_line_MHz": 0.231}, "In": {"Vzz_1e21_V_per_m2": 0.95, "asymmetry": 0.48, "Vzz_axis": "along b", "isotope": "115In", "quadrupole_coupling_size_MHz": 17.8, "highest_NQR_line_MHz": 2.91}}}, "structure": {"cell": {"a": 6.123, "b": 24.009, "c": 6.12}, "sites": [["Ba", "4c", 0, 0.076, 0.25], ["Ba", "4c", 0, 0.2495, 0.25], ["Ba", "4c", 0, 0.4228, 0.25], ["Mg", "4c", 0, 0.6619, 0.25], ["In", "4c", 0, 0.8402, 0.25]], "relaxed_in": "r²SCAN", "starting_structure": "a calculated one from the Alexandria database"}, "ground_state": {"method": "r²SCAN", "program": "dft", "energy_above_hull_meV_per_atom": 38, "magnetic_order": "none"}, "notes_on_the_results": {"notes": ["By Löwdin's projections, In's p orbital along the axis of Vzz holds 0.82 electrons, and the two across it 0.80 each on average. These counts move charge from anions to cations, so they compare only between sites with like neighbours, and to about 0.03 electron. In our tests an imbalance of under 0.2 electron followed the gradient poorly.", "At Ba1, Ba2, Ba3 and Mg, a coarser mesh of k-points may change the gradient by up to a quarter, or by 0.04 × 10²¹ V/m² where it is small.", "Where the asymmetry is near 1, Vzz's sign and axis say little."]}, "run_times": {"this_property": ["r²SCAN single point with electric field gradients, 2 runs (10 atoms): 18 s (448 k-points) and 28 s (896 k-points) on 16 vCPUs (AMD EPYC).", "r²SCAN single point (10 atoms, 196 k-points): 48 s on 4 vCPUs (AMD EPYC).", "Together these used 15 vCPU-minutes."]}}